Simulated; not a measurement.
{"title": "A matched pair for the selective deposition of TiN: TiI₄, with SiMe₃(NMe₂) as the inhibitor, on Ru(0001) and on SiO₂", "precursor": "TiI₄ [titanium tetraiodide]", "inhibitor": "SiMe₃(NMe₂) [(dimethylamino)trimethylsilane]", "co-reactant": "NH₃ [ammonia]", "series": ["Selective deposition: TiI₄ [titanium tetraiodide], after SiMe₃(NMe₂) [(dimethylamino)trimethylsilane], on two surfaces. The first is each member in turn, and the second is amorphous SiO₂ with 4.1 OH per nm²", "Selective deposition: each precursor, after SiMe₃(NMe₂) [(dimethylamino)trimethylsilane], on two surfaces. The first is bare Ru(0001), and the second is amorphous SiO₂ with 4.1 OH per nm²"], "method": "Plane-wave PAW DFT, on periodic slabs. Learned potentials quenched any glass and proposed the poses and paths, and r²SCAN+rVV10 refined the lowest, so it gives the structures, bond lengths and charges. The other functionals' energies are single points on those structures, with hybrids only where the slab has a gap. A lower pose or path may exist, and only a few sorts of first reaction were searched. On a layer those were up to three sorts at what is left of the surface, and one attack on the inhibitor.", "known_errors": "Such calculations failed our test of whether they predict a measured selectivity. A kinetic rule, which we fixed beforehand, turned their energies into a call of growth on one surface, on the other, or with no selectivity. It was right for 22 of 50 published cases (44%), where always saying “no selectivity” is right for 25. Of the 25 selective cases it got 6 and had 3 backwards, and it called 9 of the other 25 selective. Where all the functionals agreed it was right for 19 of 38. On 24 further cases it got 11, as does that same guess. This tests the slabs, the energies and that rule together, and says nothing of any one energy's accuracy. The simpler comparisons of rates that are given here weren't tested themselves, and neither they nor the methods' agreement should be read as a forecast of whether or where a film grows. Each surface is one small, ideal patch, which is taken to stay as it is. A rate is that of the most reactive site that was found, however scarce, so a face with few such sites can seem as reactive as one with many. Steps, grain boundaries, dirt, later reactions, the precursor's decomposition in the gas and the growth of nuclei are left out, so a ratio of first steps' rates isn't a film's selectivity. This method's transition states missed our check against measurements: r²SCAN+rVV10 put 18 of 19, mostly of small molecules on silicon and metals, lower against the gas than experiments do, and was off by 0.38 eV on average (76% of their mean size, or 3.7 decades in a rate at 250 °C), and rev-vdW-DF2 by 0.30 eV (59%). A second check judged r²SCAN+rVV10's mean errors by pass marks that we fixed beforehand. Its measurements are mostly of small molecules, and its desorptions mostly of weakly bound ones, near 200 K. The 55 free-energy barriers to desorption from metals were 22% off, mostly too high, which passes, but is no better than guessing one value for all (rev-vdW-DF2 was 30% off, mostly too low, and misses). Without Au and Ag r²SCAN+rVV10's error is 32%, which would miss. The 31 on bare oxides and graphite were 18% off, which passes (rev-vdW-DF2 was 29% off, and misses). The 20 prefactors of desorption were 1.5 decades off, mostly too high, which only just passes, but is no better than guessing one value for all. The 16 free-energy barriers to a first reaction on metals were 26% off, mostly too low, which misses (rev-vdW-DF2 was 26% off, mostly too low, and misses). The 14 free-energy barriers to a layer's decomposition on metals were 51% off, mostly too high, which misses, and is no better than guessing one value for all (rev-vdW-DF2 was 50% off, and misses). The worst was four times too high, in a perfect layer that left its fragments no free site, and 3 more layers gave no value. The 10 chances that a precursor reacts at a collision were 4.2 decades off, too high in 8, which misses, and is no better than guessing one value for all (rev-vdW-DF2 was 4.0 decades off, too high in 8, and misses). About half of those references are our estimates from the dose that saturates a face, whereas the calculation is for its best site. The 12 chances that H₂ or CH₄ reacts at a collision with a metal were 1.6 decades off, too high in 12, which passes (rev-vdW-DF2 was 1.0 decades off, too high in 10, and passes). The 43 full layers' densities were 27% off, which misses. On metals the outcome was right for 42 of 43 molecules that react on heating, and 18 of 27 that leave whole, which misses. Another 5 of its slowest cases hadn't ended. No rate was checked for a precursor of Mo, Ru or Hf, on a native oxide, or for any precursor on a layer. The SiO₂ slab isn't in its lowest form. The values here count from the slab as it was prepared, unless they say otherwise.", "definitions": "Energies are electronic ones, in eV, with no zero-point term. A binding energy, a top and a reaction energy count from the surface and the molecule apart, and are negative where they lie lower. A reaction's top is its highest saddle, or what stands in for one, and its products may lie higher still. Its barrier is that top above the whole molecule's bound state, as it's given. No barrier was searched between that state and the gas or a path's start, so the desorption barrier is taken as the binding's size. A reaction's values are those of the site where its path was followed, and its product may lie lower at another. A table of the fastest reaction's rates takes each method's own fastest at each temperature. But on a layer each reaction's way in from the gas was followed too, and gives the top where it's the harder step. A layer's loss counts from the intact layer, with any co-reactant apart. It's that of one of the better-held molecules, so a weaker one may go sooner, and the last ones later. A method that has no value for it is given r²SCAN+rVV10's in the fates. Those and the uptakes are a freshly dosed layer's, before any co-reactant. A star marks what is bound to the surface, and ·H a molecule or ligand that has taken up a hydrogen.", "rates": {"about": "Rates are by transition-state theory, from each named method's energies on r²SCAN+rVV10's structures, with a value for each temperature. The spread is the range of the methods' logarithms. rev-vdW-DF2 and optB88-vdW are close kin, so their agreement shows little. Gases are ideal, with their translation, rigid rotation, symmetry number and spin. Calculated vibrations are r²SCAN+rVV10's harmonic ones, of the whole molecule and of the surface's light atoms that it engages. A small imaginary one counts as real, and any under 50 cm⁻¹ is raised to that. Vibrations from the clean face are r²SCAN+rVV10's harmonic ones for the same sort of state without the inhibitor, so they leave out any entropy that crowding takes. Estimated vibrations come from a rule of ours, which turns a gas's rigid motions into soft vibrations and is fitted to calculated ones, so their prefactors are only typical ones. On 919 calculated states, most of them outside that fit, it misses the free energy's thermal part by 12% on average (about 13-fold in a rate at 280 °C), and by far more with bulky ligands, so it's shifted to match a like calculated state where there is one. Every site is taken to cover 0.2 nm², to match the calculated one, to ignore its neighbours and to trap each molecule that strikes it while it's empty. Desorption follows from that by detailed balance. “At once” marks a constant over kT/h, about 10¹³ s⁻¹, where this theory fails and no spread is given. A reaction's rate is how fast an unreacted site is converted for good, if that were its only reaction. A product can fall back until its by-product leaves, or until a further step uses it up, which is assumed to take a second. Only the time that a site spends unreacted is counted, unless a reaction's note says otherwise, so a rate can exceed that step's. A layer's group that leaves as a molecule counts as lost only once it's in the gas. An H atom that splits off an arriving molecule on a metal is assumed not to return. The rate includes the wait for a molecule, so it can't exceed the collisions, and methods that all reach that limit may still differ on the barrier. Tunnelling, other conformers and a weakly bound molecule's free gliding are left out, so the spread isn't the whole error. These are single steps on an ideal face, and not rates of growth.", "celsius": [250, 400, 550], "pressures_Pa": {"precursor": 10, "inhibitor": 100, "co-reactant": 100}}, "surfaces": {"Ru(0001)": {"is": "bare Ru(0001)", "work_function_eV": {"r²SCAN+rVV10": 5.15}}, "SiO₂": {"is": "amorphous SiO₂ with 4.1 OH per nm²", "note": "This is one patch of 1.5 nm² of one glass, whose sites differ from each other and from other patches'. It has strained small rings, and hollows about 5 Å deep.", "slab's_band_edges_from_the_vacuum_eV": {"r²SCAN+rVV10": {"highest_filled": -8.15, "lowest_empty": -1.93}, "HSE06-D3(BJ)": {"highest_filled": -9.09, "lowest_empty": -1.75}}}}, "precursor_on_the_clean_surfaces": {"SiO₂": {"cell": "1.45 nm², 101 atoms before the gas, 1×1 k-points and 540 eV", "whole_molecule": {"held_by": "2 bonds between its Ti and the face's O and 1 hydrogen bond between its I and the face's H", "shortest_distances_Å": {"its Ti to the face's O": 2.2, "its I to the face's H": 2.68}, "its_most_stretched_bond": "Ti–I, by 7%", "bader_charge_of_the_bound_molecule_e": -0.02, "binding_energy_eV": {"r²SCAN+rVV10": -0.78, "rev-vdW-DF2": -0.57, "optB88-vdW": -0.82, "HSE06-D3(BJ)": -1.07, "ωB97M-V": -0.9, "spread": "0.50 eV (64%)"}, "vibrations": "calculated"}, "fastest_reaction_by_r²SCAN+rVV10_at_400_C": {"equation": "O–H* + TiI₄ → O–TiI₃* + HI", "sort": "exchange of its I with the face's O–H", "lengths_at_its_top_Å": {"O–H, parting": 1.11, "H–I, forming": 2.01, "Ti–O, forming": 1.94}, "reaction_energy_with_the_by_product_in_the_gas_eV": {"r²SCAN+rVV10": -0.48, "rev-vdW-DF2": -0.46, "optB88-vdW": -0.64, "HSE06-D3(BJ)": -0.74, "ωB97M-V": -0.68, "spread": "0.28 eV (58%)"}, "desorption_barrier_of_the_by_product_eV": {"r²SCAN+rVV10": 0.24, "rev-vdW-DF2": 0.22, "optB88-vdW": 0.32, "HSE06-D3(BJ)": 0.34, "ωB97M-V": 0.26, "spread": "0.12 eV (50%)"}, "vibrations": "calculated", "log10_prefactor_per_second_at_400_C": 12.3, "notes_on_the_results": {"doubts": ["A path with a saddle 0.10 eV lower was passed over, for its poorer product or its other stages."]}}}}, "inhibitor_on_the_clean_surfaces": {"Ru(0001)": {"cell": "1.01 nm², 64 atoms before the gas, 3×3 k-points and 510 eV", "whole_molecule": {"held_by": "1 bond between its N and the face's Ru", "shortest_distances_Å": {"its N to the face's Ru": 2.35}, "its_most_stretched_bond": "Si–N, by 5%", "bader_charge_of_the_bound_molecule_e": 0.03, "binding_energy_eV": {"r²SCAN+rVV10": -1.45, "rev-vdW-DF2": -1.1, "optB88-vdW": -1.15, "spread": "0.35 eV (24%)"}, "vibrations": "calculated", "desorption": {"log10_prefactor_per_second_at_400_C": 18.4, "log10_rate_constant_per_second": {"r²SCAN+rVV10": [5.0, 8.0, 9.9], "rev-vdW-DF2": [8.4, 10.7, 12.1], "optB88-vdW": [7.9, 10.3, 11.7], "spread": [3.4, 2.7, 2.2]}}}, "fastest_reaction_by_r²SCAN+rVV10_at_400_C": {"equation": "SiMe₃(NMe₂) → C₅H₁₄NSi* + H*, by C–H scission", "doubts": ["Some of these results are doubtful; see the notes after them."], "sort": "scission of one of its C–H bonds", "lengths_at_its_top_Å": {"C–H, parting": 1.45}, "bader_charge_of_the_gas's_atoms_at_its_end_e": -0.6, "vibrations": "calculated", "log10_prefactor_per_second_at_400_C": 12.0, "notes_on_the_results": {"doubts": ["By r²SCAN+rVV10 at 400 °C its H could return within a second, so its rate holds only if that H is carried off.", "Its reaction energy is that of a lower form of the product, to which no way was calculated."]}}, "other_reactions": [{"equation": "SiMe₃(NMe₂) → SiMe₃* + NMe₂*", "doubts": ["Some of these results are doubtful; see the notes after them."], "notes_on_the_results": {"doubts": ["No path was found.", "On its path the molecule comes near its periodic image, so the values include that contact.", "Its reaction energy is that of a lower form of the product, to which no way was calculated."]}}]}, "SiO₂": {"cell": "1.45 nm², 101 atoms before the gas, 1×1 k-points and 540 eV", "whole_molecule": {"held_by": "1 hydrogen bond between its N and the face's H", "shortest_distances_Å": {"its N to the face's H": 1.61}, "its_most_stretched_bond": "Si–N, by 3%", "bader_charge_of_the_bound_molecule_e": 0.12, "binding_energy_eV": {"r²SCAN+rVV10": -1.08, "rev-vdW-DF2": -1.06, "optB88-vdW": -1.3, "HSE06-D3(BJ)": -1.18, "ωB97M-V": -1.06, "spread": "0.24 eV (22%)"}, "vibrations": "calculated", "desorption": {"log10_prefactor_per_second_at_400_C": 18.2, "log10_rate_constant_per_second": {"r²SCAN+rVV10": [8.8, 10.9, 12.2], "rev-vdW-DF2": [9.0, 11.1, 12.4], "optB88-vdW": [6.7, 9.3, 10.9], "HSE06-D3(BJ)": [7.9, 10.2, 11.7], "ωB97M-V": [9.1, 11.1, 12.4], "spread": [2.4, 1.8, 1.5]}}}, "fastest_reaction_by_r²SCAN+rVV10_at_400_C": {"equation": "O–H* + SiMe₃(NMe₂) → O–SiMe₃* + HNMe₂", "doubts": ["Some of these results are doubtful; see the notes after them."], "sort": "exchange of its NMe₂ with the face's O–H", "lengths_at_its_top_Å": {"O–H, parting": 2.16, "H–N, forming": 1.02, "Si–O, forming": 1.93}, "reaction_energy_with_the_by_product_in_the_gas_eV": {"r²SCAN+rVV10": -0.99, "rev-vdW-DF2": -0.92, "optB88-vdW": -1.02, "HSE06-D3(BJ)": -1.01, "ωB97M-V": -1.0, "spread": "0.10 eV (10%)"}, "desorption_barrier_of_the_by_product_eV": {"r²SCAN+rVV10": 0.51, "rev-vdW-DF2": 0.47, "optB88-vdW": 0.66, "HSE06-D3(BJ)": 0.54, "ωB97M-V": 0.54, "spread": "0.19 eV (37%)"}, "vibrations": "calculated", "log10_prefactor_per_second_at_400_C": 12.1, "notes_on_the_results": {"doubts": ["An approximate top stands in for its transition state, so its rate is rough.", "Its top is a saddle that a separate search of ours found, and wasn't converged again here."]}}}}, "inhibitor_layers": {"Ru(0001)": {"form": "a layer of SiC₅H₁₄N from SiMe₃(NMe₂), held by C–Ru and N–Ru bonds (SiMe₃(NMe₂) → SiC₅H₁₄N* + ½ H₂)", "molecules_in_the_cell": 3, "molecules_per_nm2": 1.9, "height_Å": 5.4, "bonds_to_the_face": {"C–Ru": {"for_each_molecule": 3.0, "mean_Å": 2.33}, "N–Ru": {"for_each_molecule": 1.0, "mean_Å": 2.34}}, "share_of_the_face_hidden_from_above": 0.8, "widest_opening_from_above_Å": 1.8, "widest_opening_with_one_missing_Å": 7.6, "energy_of_adding_the_first_eV": {"r²SCAN+rVV10": -1.65, "rev-vdW-DF2": -1.35, "optB88-vdW": -1.29, "spread": "0.36 eV (22%)"}, "loss_by_heat": {"equation": "C₅H₁₄NSi* → CH₂* + C₄H₁₂NSi*", "doubts": ["Only the scission of one of each molecule's Si–C bonds was searched. Its other bonds may part far sooner.", "Some of these results are doubtful; see the notes after them."], "vibrations": "calculated and estimated", "log10_rate_of_crossing_its_top_per_molecule_per_second": {"r²SCAN+rVV10": [10.6, 11.1, 11.4], "rev-vdW-DF2": [10.8, 11.3, 11.5], "optB88-vdW": [10.1, 10.7, 11.1], "spread": [0.7, 0.6, 0.4]}, "notes_on_the_results": {"doubts": ["By r²SCAN+rVV10 at 400 °C its product mostly falls back, so its rate of crossing is an upper limit on its decomposing by this path.", "Another proposed path, which might be lower, came to nothing in DFT.", "In C₅H₁₄NSi* → CH₂* + C₄H₁₂NSi* nothing was followed to the gas. Its products were reached by no joined path, and may still lie far above their lowest places. So the molecule may decompose nearly as fast as it crosses that top.", "Its reaction energy is that of a lower form of the product, to which no way was calculated."]}}, "loss_by_NH₃": {"equation": "C₅H₁₄NSi* + NH₃ → SiMe₃(NMe₂) + NH₂*", "doubts": ["Some of these results are doubtful; see the notes after them."], "reaction_energy_with_the_by_product_in_the_gas_eV": {"r²SCAN+rVV10": 0.57, "rev-vdW-DF2": 0.37, "optB88-vdW": 0.4, "spread": "0.20 eV (35%)"}, "vibrations": "calculated", "log10_rate_per_molecule_per_second": {"r²SCAN+rVV10": [-3.8, -2.3, -1.4], "rev-vdW-DF2": [-4.8, -3.1, -2.0], "optB88-vdW": [-4.1, -2.6, -1.6], "spread": [1.0, 0.8, 0.6]}, "notes_on_the_results": {"doubts": ["The layer is crowded, in that its weakest molecule gains 0.4 eV less than a lone one in r²SCAN+rVV10. Any one molecule's loss can relieve that, so a fast loss may only thin the layer."]}}}, "SiO₂": {"form": "a layer of SiC₃H₉ from SiMe₃(NMe₂), held by Si–O bonds, in place of some of the face's H (SiMe₃(NMe₂) + H* → SiC₃H₉* + C₂H₇N)", "molecules_in_the_cell": 4, "molecules_per_nm2": 2.8, "height_Å": 3.1, "bonds_to_the_face": {"Si–O": {"for_each_molecule": 1.0, "mean_Å": 1.67}}, "share_of_the_face_hidden_from_above": 0.79, "widest_opening_from_above_Å": 3.2, "widest_opening_with_one_missing_Å": 5.1, "face's_protons_left_in_the_cell": {"O–H": 2}, "energy_of_adding_the_first_eV": {"r²SCAN+rVV10": -1.06, "rev-vdW-DF2": -0.97, "optB88-vdW": -1.11, "HSE06-D3(BJ)": -1.12, "ωB97M-V": -1.06, "spread": "0.15 eV (14%)"}, "loss_by_heat": {"equation": "C₃H₉OSi* + H* → C₃H₁₀OSi", "doubts": ["Some of these results are doubtful; see the notes after them."], "reaction_energy_with_the_by_product_in_the_gas_eV": {"r²SCAN+rVV10": 2.16, "rev-vdW-DF2": 1.95, "optB88-vdW": 2.21, "HSE06-D3(BJ)": 2.31, "ωB97M-V": 2.17, "spread": "0.36 eV (17%)"}, "vibrations": "calculated and estimated", "log10_rate_per_molecule_per_second": {"r²SCAN+rVV10": [-1.4, 2.0, 4.1], "rev-vdW-DF2": [-0.4, 2.7, 4.7], "optB88-vdW": [-1.5, 2.2, 4.3], "HSE06-D3(BJ)": [-2.5, 1.3, 3.5], "ωB97M-V": [-1.7, 1.8, 3.9], "spread": [2.1, 1.4, 1.2]}, "notes_on_the_results": {"doubts": ["Its top has no imaginary vibration among the atoms that were moved, so it's very flat, or needs more of the face to move.", "A path with a saddle 0.28 eV lower was passed over, for its poorer product or its other stages.", "The step C₃H₉OSi* + H* → C₃H₁₀OSi uses up a cell's 2 remaining acidic H, so by itself it can take at most 2 of its 4 molecules, and only thins the layer.", "The layer is crowded, in that its weakest molecule gains 0.4 eV less than a lone one in r²SCAN+rVV10. Any one molecule's loss can relieve that, so a fast loss may only thin the layer."]}}, "loss_by_NH₃": {"equation": "C₃H₉Si* + NH₃ → C₃H₁₁NSi + H*", "doubts": ["Some of these results are doubtful; see the notes after them."], "reaction_energy_with_the_by_product_in_the_gas_eV": {"rev-vdW-DF2": 1.04, "optB88-vdW": 1.29, "HSE06-D3(BJ)": 1.15, "ωB97M-V": 1.1}, "vibrations": "calculated", "log10_rate_per_molecule_per_second": {"optB88-vdW": [-8.4, -6.3, -4.9], "HSE06-D3(BJ)": [-8.9, -6.7, -5.2], "ωB97M-V": [-8.9, -6.6, -5.2]}, "notes_on_the_results": {"doubts": ["The layer is crowded, in that its weakest molecule gains 0.4 eV less than a lone one in r²SCAN+rVV10. Any one molecule's loss can relieve that, so a fast loss may only thin the layer."]}}}}, "precursor_on_a_full_layer": {"SiO₂": {"note": "These take the layer as given, though r²SCAN+rVV10 doesn't show it to stay at 400 or 550 °C.", "cell": "1.45 nm², with 149 atoms in the slab and its layer, 1×1 k-points and a cutoff of 540 eV", "whole_molecule": {"held_by": "no bond or hydrogen bond, going by distances", "shortest_distances_Å": {"its I to an inhibitor's H": 3.2}, "height_of_its_Ti_above_the_undisturbed_layer's_highest_heavy_atom_Å": 2.5, "bader_charge_of_the_bound_molecule_e": 0.03, "binding_energy_eV": {"r²SCAN+rVV10": -0.47, "rev-vdW-DF2": -0.42, "optB88-vdW": -0.64, "HSE06-D3(BJ)": -0.7, "ωB97M-V": -0.56, "spread": "0.28 eV (60%)"}, "vibrations": "estimated", "desorption": {"log10_rate_constant_per_second": {"r²SCAN+rVV10": ["at once", "at once", "at once"], "rev-vdW-DF2": ["at once", "at once", "at once"], "optB88-vdW": [12.6, "at once", "at once"], "HSE06-D3(BJ)": [12.0, "at once", "at once"], "ωB97M-V": ["at once", "at once", "at once"]}}}, "fastest_reaction_by_r²SCAN+rVV10_at_400_C": {"equation": "O–H* + TiI₄ → O–TiI₃* + HI", "sort": "exchange of its I with the face's O–H", "lengths_at_its_top_Å": {"O–H, parting": 1.12, "H–I, forming": 1.93, "Ti–O, forming": 1.99}, "reaction_energy_with_the_by_product_in_the_gas_eV": {"r²SCAN+rVV10": 1.48, "rev-vdW-DF2": 1.59, "optB88-vdW": 1.32, "HSE06-D3(BJ)": 1.24, "ωB97M-V": 1.07, "spread": "0.52 eV (35%)"}, "desorption_barrier_of_the_by_product_eV": "The products lie under 0.1 eV higher apart than where the path ended, which may be a strained state.", "vibrations": "from the clean face and estimated", "log10_prefactor_per_second_at_400_C": 11.7}, "other_reactions": [{"equation": "O–[C₃H₉Si]* + TiI₄ → O–TiI₃* + [C₃H₉Si]I, where the inhibitor's group is in square brackets", "r²SCAN+rVV10": {"reaction_energy_with_the_by_product_in_the_gas_eV": -0.05}}]}}, "precursor_on_a_layer_with_one_molecule_missing": {"Ru(0001)": {"note": "These take the layer as given, though r²SCAN+rVV10 doesn't show it to stay at 250 or 400 or 550 °C.", "cell": "1.57 nm², with 142 atoms in the slab and its layer, 2×2 k-points and a cutoff of 510 eV", "not_searched": ["No further reaction was searched, since in the learned potential the precursor reacts freely with the face itself."], "whole_molecule": {"held_by": "bonding of its Ti to the face's Ru and bonding of its I to the face's Ru", "shortest_distances_Å": {"its I to the face's Ru": 2.69, "its Ti to the face's Ru": 2.24}, "height_of_its_Ti_above_the_undisturbed_layer's_highest_heavy_atom_Å": -2.6, "bader_charge_of_the_bound_molecule_e": -0.26, "binding_energy_eV": {"r²SCAN+rVV10": -5.67, "rev-vdW-DF2": -4.98, "optB88-vdW": -4.8, "spread": "0.87 eV (15%)"}, "vibrations": "estimated", "desorption": {"log10_prefactor_per_second_at_400_C": 18.2, "log10_rate_constant_per_second": {"r²SCAN+rVV10": [-35.6, -23.6, -16.0], "rev-vdW-DF2": [-29.0, -18.4, -11.8], "optB88-vdW": [-27.3, -17.1, -10.7], "spread": [8.3, 6.5, 5.3]}}}, "other_reactions": [{"equation": "TiI₄ → its products* (Ti–I parted)", "doubts": ["Some of these results are doubtful; see the notes after them."], "notes_on_the_results": {"doubts": ["No barrier was found.", "At 400 °C its product mostly falls back.", "That nothing hinders its way from the gas is the learned potential's finding alone."]}}]}, "SiO₂": {"note": "These take the layer as given, though r²SCAN+rVV10 doesn't show it to stay at 400 or 550 °C.", "cell": "1.45 nm², with 137 atoms in the slab and its layer, 1×1 k-points and a cutoff of 540 eV", "whole_molecule": {"held_by": "no bond or hydrogen bond, going by distances", "shortest_distances_Å": {"its I to the face's Si": 3.94}, "height_of_its_Ti_above_the_undisturbed_layer's_highest_heavy_atom_Å": 1.5, "bader_charge_of_the_bound_molecule_e": 0.05, "binding_energy_eV": {"r²SCAN+rVV10": -0.56, "rev-vdW-DF2": -0.51, "optB88-vdW": -0.77, "HSE06-D3(BJ)": -0.82, "ωB97M-V": -0.66, "spread": "0.31 eV (55%)"}, "vibrations": "estimated", "desorption": {"log10_rate_constant_per_second": {"r²SCAN+rVV10": ["at once", "at once", "at once"], "rev-vdW-DF2": ["at once", "at once", "at once"], "optB88-vdW": [11.3, 12.7, "at once"], "HSE06-D3(BJ)": [10.8, 12.3, 13.2], "ωB97M-V": [12.3, "at once", "at once"]}}}, "fastest_reaction_by_r²SCAN+rVV10_at_400_C": {"equation": "O–H* + TiI₄ → O–TiI₃* + HI", "sort": "exchange of its I with the face's O–H", "lengths_at_its_top_Å": {"O–H, parting": 1.26, "H–I, forming": 1.88, "Ti–O, forming": 1.98}, "reaction_energy_with_the_by_product_in_the_gas_eV": {"r²SCAN+rVV10": 0.19, "rev-vdW-DF2": 0.25, "optB88-vdW": 0.01, "HSE06-D3(BJ)": -0.04, "ωB97M-V": -0.09, "spread": "0.34 eV (179%)"}, "desorption_barrier_of_the_by_product_eV": {"r²SCAN+rVV10": 0.16, "rev-vdW-DF2": 0.07, "optB88-vdW": 0.2, "HSE06-D3(BJ)": 0.27, "ωB97M-V": 0.23, "spread": "0.20 eV (125%)"}, "vibrations": "calculated and from the clean face and estimated", "log10_prefactor_per_second_at_400_C": 12.9}, "other_reactions": [{"equation": "O–[C₃H₉Si]* + TiI₄ → O–TiI₃* + [C₃H₉Si]I, where the inhibitor's group is in square brackets", "r²SCAN+rVV10": {"reaction_energy_with_the_by_product_in_the_gas_eV": -0.03}}]}}, "comparison": {"about": "These are calculated steps on ideal slabs, and no forecast of whether or where a film grows, even where the methods agree. A rule that we built on such steps called 22 of 50 published cases of selective deposition rightly (44%), where always saying “no selectivity” gets 25. What follows comes from the same states as the rates above. The precursor's uptake is how often an empty site gains it for at least a second. Where the bound molecule stays that long, every collision is assumed to count, less any that a calculated saddle before that state turns back. Otherwise it's the collisions times the chance of its likeliest reaction that leaves its central atom there. It has a range where a product can fall back or carry that atom off, or where the whole molecule, if it ignored its neighbours, would fill most sites but leaves within a second, as the further step that uses that state up takes a second or no time. Where r²SCAN+rVV10 has a by-product leave within that second, its calculated exit is the further step, and gives no range. By our own criterion the inhibitor stays where a lone molecule takes the layer's form within 100 s at 100 Pa, and then can't return to the gas within a second. A form that loses an H to a metal, or an acidic one to a bare metallic nitride's N or a metal's adsorbed O (whose hop to the metal is assumed), stays instead unless it's over 0.2 eV uphill in free energy, with that H adsorbed or gone as H₂ at 0.1 Pa, and always where we lack the H's energy. The layer is then taken to be complete, unless heat removes one of its molecules, or takes one over the top of a scission on a metal (other than a β hydrogen's), within a second, which may only thin it, and the precursor then has no rate. Nor has it where a form that wouldn't last crosses such a top, or loses one of two fragments other than H, sooner than it returns to the gas. Otherwise, where no form stays the surface is taken to be clean, though a few molecules may still break there, and where only another form does, whose layer wasn't calculated, the precursor has no rate. A layer is full by our own cut-off on what a further molecule gains, and a missing molecule's site is as it was before the inhibitor came. Further bonds, cross-links and reactions of a molecule's leftover ligands are left out, and only a few sorts of loss were searched. A form that has given off a by-product is assumed not to return, though on a hydroxylated oxide it might, by taking a neighbouring OH's proton.", "the_inhibitor's_fate": {"Ru(0001)": {"note": "These leave out a possible way of decomposing, which wasn't searched.", "r²SCAN+rVV10": ["thins or decomposes", "thins or decomposes", "thins or decomposes"], "rev-vdW-DF2": ["thins or decomposes", "thins or decomposes", "thins or decomposes"], "optB88-vdW": ["thins or decomposes", "thins or decomposes", "thins or decomposes"]}, "SiO₂": {"r²SCAN+rVV10": ["stays", "is thinned by heat", "is thinned by heat"], "rev-vdW-DF2": ["stays", "is thinned by heat", "is thinned by heat"], "optB88-vdW": ["stays", "is thinned by heat", "is thinned by heat"], "HSE06-D3(BJ)": ["stays", "is thinned by heat", "is thinned by heat"], "ωB97M-V": ["stays", "is thinned by heat", "is thinned by heat"]}}, "log10_of_the_precursor's_uptake_on_Ru(0001)_over_that_on_SiO₂": {"without the inhibitor": {"r²SCAN+rVV10": [2.6, 3.3, 3.7], "rev-vdW-DF2": [3.2, 3.8, 4.1], "optB88-vdW": [1.1, 2.1, 2.7], "spread": [2.1, 1.7, 1.4]}}, "at_400_C": {"the inhibitor": "By r²SCAN+rVV10, on Ru(0001) the inhibitor thins or decomposes, and on SiO₂ it is thinned by heat. On Ru(0001) the layer's form lasts only if the H that it loses is carried off. On Ru(0001) heat breaks up a better-held molecule of the layer in very roughly 10^-11 s (C₅H₁₄NSi* → CH₂* + C₄H₁₂NSi*, -0.7 eV), though its fragments may rejoin. What that leaves can differ from the calculated gap. On Ru(0001) NH₃ removes a better-held molecule of the layer in about 10^2 s (C₅H₁₄NSi* + NH₃ → SiMe₃(NMe₂) + NH₂*, +0.6 eV), which may only thin it, as it's crowded. What that leaves can differ from the calculated gap. On SiO₂ the inhibitor's own barrier is rough, as its top is no saddle. On SiO₂ heat removes a better-held molecule of the layer in very roughly 10^-2 s (C₃H₉OSi* + H* → C₃H₁₀OSi, +2.2 eV), but that uses up the acidic H, and so only thins it. What that leaves can differ from the calculated gap.", "without the inhibitor": "By r²SCAN+rVV10, on Ru(0001) the precursor binds by 5.7 eV and stays, and is assumed to be taken up at every collision, which is an upper limit, as any barrier on its way in is left out. On SiO₂ the precursor is taken up by reacting (O–H* + TiI₄ → O–TiI₃* + HI), at about 10^1 s⁻¹. On SiO₂ that reaction may have an easier way than the one that is given, so the rate may be too low. Its calculated uptake is at least tenfold faster on Ru(0001) by all 3 methods. It's over 1 s⁻¹ on both by all 3 methods."}}, "run_times": {"about": "Measured hours of all the calculations that this pair draws on, most of which other records share. A card is a GPU.", "programs": ["dft", "dft", "PET-MAD-S 1.6.0", "simple-dftd3 1.7"], "r²SCAN+rVV10": {"core_hours": 1911.25}, "rev-vdW-DF2": {"core_hours": 179.73}, "optB88-vdW": {"core_hours": 206.3}, "HSE06-D3(BJ)": {"core_hours": 40.87, "card_hours": 0.13}, "ωB97M-V": {"core_hours": 86.09, "card_hours": 0.23}, "searches, and other runs": {"core_hours": 545.82, "card_hours": 0.18}}}